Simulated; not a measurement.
{"formula": "CuMnP2S6", "space_group": "C2", "property": "electric field gradients and quadrupole couplings", "method": {"name": "r²SCAN+rVV10", "program": "dft", "known_error": "In our tests on 74 crystals, none a known magnet or with a U, 83 quadrupole couplings lay typically 10% from the measured ones, but small ones can be far off, and in four salts with nearly degenerate d orbitals Fe's Mössbauer splittings were mostly 1.6 to 3 times too large."}, "notes": ["The gradients are for atoms at rest. Vzz is the tensor's principal value of largest size. A coupling is the size of eQVzz/h, for the isotope's tabulated quadrupole moment Q (Stone, IAEA, INDC(NDS)-0833, 2021). A site's number counts its element's sites in the structure's order.", "The remaining notes are on the crystal's structure and ground state.", "r²SCAN+rVV10 can choose the wrong magnetic order, or give one to a crystal that really has none."], "caution": "Some of these results are doubtful; see the notes after them.", "values": {"sites": {"Cu": {"Vzz_1e21_V_per_m2": -7.98, "asymmetry": 0.11, "Vzz_axis": "at 86° to its shortest bond (to S)", "isotope": "63Cu", "quadrupole_coupling_size_MHz": 42.5, "highest_NQR_line_MHz": 21.3}, "Mn": {"Vzz_1e21_V_per_m2": 1.96, "asymmetry": 0.59, "isotope": "55Mn", "quadrupole_coupling_size_MHz": 15.7, "highest_NQR_line_MHz": 4.44}, "P": {"Vzz_1e21_V_per_m2": -1.39, "asymmetry": 0.87}, "S1": {"Vzz_1e21_V_per_m2": 17.0, "asymmetry": 0.31, "isotope": "33S", "quadrupole_coupling_size_MHz": 28.5, "highest_NQR_line_MHz": 14.5}, "S2": {"Vzz_1e21_V_per_m2": 16.3, "asymmetry": 0.19, "isotope": "33S", "quadrupole_coupling_size_MHz": 27.3, "highest_NQR_line_MHz": 13.7}, "S3": {"Vzz_1e21_V_per_m2": 16.8, "asymmetry": 0.32, "isotope": "33S", "quadrupole_coupling_size_MHz": 28.2, "highest_NQR_line_MHz": 14.3}}}, "structure": {"cell": {"a": 6.034, "b": 10.13, "c": 6.846, "beta": 109.54}, "sites": [["Cu", "2a", 0, 0, 0], ["Mn", "2a", 0, 0.6558, 0], ["P", "4c", 0.0536, 0.3279, 0.1695], ["S", "4c", 0.245, 0.4925, 0.2601], ["S", "4c", 0.2449, 0.8306, 0.2328], ["S", "4c", 0.2386, 0.1573, 0.2466]], "relaxed_in": "r²SCAN+rVV10", "starting_structure": "a calculated one, made by putting other elements into a structure from the Materials Project or the Crystallography Open Database and relaxing it with the learned potential PET-OMat"}, "ground_state": {"method": "r²SCAN+rVV10", "program": "dft", "energy_above_hull_meV_per_atom": 25, "magnetic_order": "antiferromagnetic"}, "notes_on_the_results": {"notes": ["By Löwdin's projections, Cu's d orbitals hold 9.62 electrons, and dxy + dx²−y² − (dxz + dyz)/2 − dz² is −0.28, with z along the axis of Vzz. These counts move charge from anions to cations, so they compare only between sites with like neighbours, and to about 0.03 electron. A positive imbalance makes Vzz more positive, but uneven p orbitals, which aren't counted, often outweigh it.", "The gradients are those of the magnetic state, whose order, uneven filling of the orbitals or slight distortion can give a site a gradient or an asymmetry that the structure's symmetry forbids. Where it makes a site's atoms differ, the largest is given. Vzz runs from −1.39 to −1.34 at P. An NQR line leaves out the hyperfine field of that order, which would split it.", "Where the asymmetry is near 1, Vzz's sign and axis say little.", "The remaining notes are on the crystal's structure and ground state.", "Calculated moments can open a gap as narrow as this crystal's in one that is really a metal, as r²SCAN's do in TaSe₂, though a real gap may also be wider."]}, "run_times": {"this_property": ["r²SCAN+rVV10 single point with electric field gradients (20 atoms, 256 k-points, spin-polarised): 4.3 min on 16 vCPUs (AMD EPYC).", "r²SCAN+rVV10 single point (20 atoms, 256 k-points, spin-polarised): 4.8 min on 16 vCPUs (AMD EPYC).", "Together these used 2.4 vCPU-hours."]}}